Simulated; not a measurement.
{"formula": "C16H14N2O4Pb", "space_group": "C2/c", "property": "band gap", "method": {"name": "HSE06, without phonons or spin–orbit coupling, but for the values that name the coupling", "program": "dft", "known_error": "In our tests on 150 semiconductors to which it gave 1 to 4 eV, HSE06 missed the measured gap by 0.3 eV on average, and was up to about 1 eV too narrow in ionic ones."}, "notes": ["The change that spin–orbit coupling makes to the gap is from HSE06 made self-consistent with it.", "Coordinates of k are in the reciprocal axes of the conventional cell."], "values": {"band_gap_eV": 3.25, "gap_type": "indirect", "valence_top_at": "zone-boundary point k = (0.5, 0.5, 0)", "conduction_bottom_at": "zone-boundary point k = (0, 1, 0)", "least_direct_gap_eV": 3.3, "least_direct_gap_at": "Γ", "band_gap_with_spin_orbit_eV": 3.21, "least_direct_gap_with_spin_orbit_eV": 3.26}, "structure": {"cell": {"a": 10.88, "b": 20.422, "c": 6.92, "beta": 106.18}, "sites": [["N", "8f", 0.068, 0.1575, 0.4486], ["H", "8f", 0.0675, 0.3811, 0.427], ["H", "8f", 0.0841, 0.4105, 0.897], ["H", "8f", 0.0824, 0.5022, 0.4159], ["H", "8f", 0.1539, 0.109, 0.71], ["H", "8f", 0.1779, 0.3194, 0.7371], ["H", "8f", 0.1574, 0.4501, 0.1284], ["H", "8f", 0.2242, 0.2091, 0.9093], ["Pb", "4e", 0, 0.0538, 0.25], ["C", "8f", 0.0361, 0.3356, 0.3476], ["C", "8f", 0.0359, 0.2154, 0.3544], ["C", "8f", 0.0724, 0.2758, 0.4546], ["C", "8f", 0.1317, 0.1568, 0.6415], ["C", "8f", 0.1439, 0.2738, 0.6586], ["C", "8f", 0.1381, 0.4535, 0.9649], ["C", "8f", 0.1715, 0.214, 0.7525], ["C", "8f", 0.2349, 0.0428, 0.083], ["O", "8f", 0.1805, 0.0125, 0.5698], ["O", "8f", 0.1888, 0.0951, 0.1304]], "relaxed_in": "r²SCAN+rVV10", "starting_structure": "a measured one from the Crystallography Open Database"}, "ground_state": {"method": "r²SCAN+rVV10", "program": "dft", "energy_above_hull_meV_per_atom": 151, "band_gap_eV": 2.29, "band_gap_with_spin_orbit_eV": 2.25, "magnetic_order": "none"}, "notes_on_the_results": {"notes": ["The remaining notes are on the crystal's structure and ground state.", "Its volume ends 7% smaller and its cell's c ends 7% shorter than in the measured structure from which it began. The calculation leaves out thermal and zero-point expansion."]}, "run_times": {"this_property": ["HSE06 single point with band energies (74 atoms, 20 k-points, bands at 3 k-points): 49 s on 32 vCPUs (AMD EPYC).", "HSE06 single point with band energies (74 atoms, 6 k-points, bands at 4 k-points): 42 s on 16 vCPUs (AMD EPYC).", "HSE06+SOC single point with band energies (74 atoms, 6 k-points, bands at 4 k-points): 2.8 min on 32 vCPUs (AMD EPYC).", "Together these used 2.1 vCPU-hours."]}}